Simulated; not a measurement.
{"formula": "Ge4TeSe3", "space_group": "R3m", "property": "surface energy and band edges", "of": {"face": "(1 0 -1 4)", "terminations": ["Te, with Se at 0.13 Å beneath it as cut", "2 Ge, with 2 Se at 0.84 Å beneath it as cut"]}, "method": {"name": "r²SCAN+rVV10 on a slab", "program": "dft"}, "notes": ["The cut breaks 5.1 Ge–Te (3.04 Å) and 2.6 Ge–Se (2.61 Å) bonds per nm², besides 12.8 Ge–Se (3.21 to 3.24 Å) contacts, for the two new faces together.", "The slab's two sides differ, so its energy and stress are their means, and any pair of numbers is in the order of the terminations.", "The slab is bare and stoichiometric. A learned potential (PET-OMat) chose its cut.", "The values leave out spin–orbit coupling.", "The remaining notes are on the crystal's structure and ground state.", "The ground state's two gaps alone don't show whether spin–orbit coupling has inverted the bands.", "With spin–orbit coupling a gap in r²SCAN+rVV10 is usually too narrow, unless the bands are inverted, so it needn't be nearer the real one than the gap without."], "caution": "Some of these results are doubtful; see the notes after them.", "structure": {"cell": {"a": 7.955, "c": 10.702}, "sites": [["Ge", "3a", 0, 0, 0], ["Ge", "9b", 0.1599, 0.8401, 0.3338], ["Te", "3a", 0, 0, 0.5296], ["Se", "9b", 0.1672, 0.8328, 0.8763]], "relaxed_in": "r²SCAN+rVV10", "starting_structure": "an ordered model of a disordered alloy, made by putting other elements into a structure from the Materials Project or the Crystallography Open Database and relaxing it with the learned potential PET-OMat", "slab": {"atoms": 64, "thickness_A": 20.0, "surface_cell": {"a": 7.96, "b": 9.85, "gamma": 90.0}}}, "values": {"mean_surface_energy_J_per_m2": null, "ionisation_energy_eV": null, "electron_affinity_eV": null}, "ground_state": {"method": "r²SCAN+rVV10", "program": "dft", "energy_above_hull_meV_per_atom": 65, "magnetic_order": "none"}, "notes_on_the_results": {"notes": ["As cut, the slab seems to have an electric field inside, from a polar cut or from charge that passes between its sides, and it wasn't relaxed. Another termination of this face needn't have one. Such a field tilts a slab's levels, and makes its energy depend on its thickness. So its figures are unreliable, and none is given as a value.", "The remaining notes are on the crystal's structure and ground state.", "In r²SCAN+rVV10, a gap as narrow as this crystal's is often half the real one, or less."], "on_the_method": {"known_error": "None applies, since it gives no value."}}, "run_times": {"this_property": ["The learned potential PET-OMat, first guess at the structure, which DFT may not use (8 atoms): 8 s on 4 vCPUs (AMD EPYC).", "The learned potential PET-OMat, screening and relaxations of candidate slabs, 5 runs (at most 128 atoms): from 45 s (1 face) to 3.8 min (12 faces) on 16 vCPUs, summing to 8.7 min.", "r²SCAN+rVV10 single point, 21 runs: from 10 s (8 atoms, 168 k-points) to 3.8 min (80 atoms, 35 k-points, cell with vacuum) on 16 vCPUs (AMD EPYC), summing to 23 min.", "r²SCAN+rVV10 single point, 5 runs: from 17 s (8 atoms, 150 k-points) to 31 s (8 atoms, 210 k-points) on 4 vCPUs (AMD EPYC), summing to 2.0 min.", "r²SCAN+rVV10 relaxation in a fixed cell, 2 runs (12 k-points, cell with vacuum, 6 steps): 43 s (24 atoms) and 43 s (40 atoms) on 16 vCPUs (AMD EPYC).", "r²SCAN+rVV10 single point with band energies (40 atoms, 20 k-points, bands at 29 k-points, cell with vacuum): 91 s on 16 vCPUs (AMD EPYC).", "r²SCAN+rVV10 single point with band energies (8 atoms, 108 k-points, bands at 1 k-point): 10 s on 4 vCPUs (AMD EPYC).", "HSE06 single point with band energies, 3 runs (8 atoms, 108 k-points, bands at 3 k-points): 34 to 50 s each on 16 vCPUs (AMD EPYC), summing to 2.2 min.", "HSE06 single point (24 atoms, 6 k-points, cell with vacuum): 8.5 min on 16 vCPUs (AMD EPYC).", "Together these used 12 vCPU-hours.", "These runs were for 9 cuts of its faces together."]}}